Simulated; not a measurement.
{"material": "NbRh₃ on CdTe(001)", "family": "metallic compounds on III–V and II–VI semiconductors", "design": {"semiconductor": "CdTe", "face": "(001)", "contact": "NbRh3"}, "name": "NbRh₃ on CdTe(001)", "semiconductor": "CdTe", "semiconductor_face": "(001)", "contact": "NbRh3", "contact_structure": "relaxed from COD 1539040", "contact_space_group": "Pm-3m", "spin": "none, so any magnetic order is left out", "terminating_element": null, "segregated_element": null, "method": "Periodic cells of alternating semiconductor and contact, each with two interfaces and its own orientation of the contact, which takes the strain. The learned potential PET-MAD chose each cell's endings and arrangement. Our DFT code then relaxed all but the semiconductor's middle in r²SCAN (PAW, 480 eV). A barrier joins r²SCAN's Fermi level to the bulk's HSE06 band edges through the electrostatic potential in that middle, with spin–orbit coupling in the valence edge. It and the interface energy are means of the cell's two interfaces. The interface energy is against the bulk semiconductor and the strained contact, whose strain energy is the learned potential's, at the chemical potentials given, which are in the middle of any range that is left free, and against the pure element for any added atoms. That with no reservoir has each cell at the potentials that favour it least, of those that the two crystals allow. A relaxation has settled once its forces are under 0.12 eV/Å and the next step promises under 0.03 eV, or once they are under 0.35 eV/Å and two steps have gained under 0.03 eV.", "check_against_measurements": {"summary": "This method failed its comparison with measurements on such contacts. Against 47 published barriers of cleanly laid contacts on III–V crystals, nearly all pure metals and two on an antimony-covered face, it was 0.30 eV off (root mean square), and 0.19 eV too low on average. The difference between two contacts on one crystal was 0.22 eV off, which is worse than the 0.17 eV of predicting none, though the difference between two semiconductors under one metal did beat that. These compounds, the ordered alloys and interface energies are unchecked. So these values are this method's, and aren't known to be a real contact's.", "properties": {}}, "notes": ["with one cell, the barrier is that of the arrangement found, and another search could give a different one", "every interface is clean and at 0 K; the search lets the outer 3 to 4 Å of each crystal mix, which for a reactive metal can take up most or all of the contact, as that may be only 11 Å thick", "the search is short and can miss the lowest arrangement, and the barriers have no image lowering or band bending", "the k-mesh is shifted to leave out the zone's centre, so states at a band's very edge aren't sampled; a negative barrier means that the Fermi level lies in the band, and its size is rough", "VASP supplied the band edges' small steps from the k-mesh to the true extrema, and the spin–orbit shift", "the comparison with measurements above has no II–VI crystal; in a separate one, electron barriers on ZnS, ZnTe and CdTe were nearly 0.4 eV too low"], "electron_barrier_eV": 0.45, "hole_barrier_eV": 0.79, "hse06_band_gap_eV": 1.24, "interface_energy_J_per_m2": 1.11, "interface_energy_with_no_reservoir_J_per_m2": 1.57, "values_are": "means over the cells", "cells_without_a_result": 0, "barrier_standard_error_eV": 0.14, "barrier_standard_error_is": "from the 0.14 eV by which such a contact's cells usually scatter", "chemical_potentials_against_the_elements_eV": {"Cd": -0.57, "Te": -0.57, "Nb": -1.15, "Rh": -0.38}, "cells": [{"contact_face": "(110)", "contact_strains_percent": [5.6, -3.6], "area_angstrom2": 107.6, "formula": "Cd37Nb25Rh85Te41", "electron_barrier_eV": 0.45, "hole_barrier_eV": 0.79, "interface_energy_J_per_m2": 1.11, "k_mesh": [4, 2, 1], "largest_force_eV_per_angstrom": 0.071, "relaxation_settled": true, "thickest_mixed_layer_angstrom": 0.0, "contact_atoms": 110, "contact_atoms_over_3.6_angstrom_from_the_semiconductors": 75, "structure_from_the_learned_potential": {"lattice_angstrom": [[4.639, 4.639, 0.0], [-13.917, 9.278, 0.0], [-3.221, 4.788, 39.342]], "species": ["Rh", "Rh", "Rh", "Rh", "Rh", "Rh", "Rh", "Rh", "Rh", "Rh", "Nb", "Nb", "Rh", "Rh", "Rh", "Rh", "Rh", "Nb", "Nb", "Nb", "Rh", "Rh", "Rh", "Rh", "Rh", "Rh", "Rh", "Rh", "Rh", "Rh", "Te", "Te", "Te", "Cd", "Te", "Cd", "Te", "Te", "Cd", "Cd", "Cd", "Cd", "Te", "Te", "Te", "Te", "Te", "Cd", "Cd", "Cd", "Cd", "Cd", "Te", "Te", "Te", "Te", "Te", "Cd", "Cd", "Cd", "Cd", "Cd", "Te", "Te", "Te", "Te", "Te", "Cd", "Cd", "Cd", "Cd", "Cd", "Te", "Te", "Te", "Te", "Te", "Cd", "Cd", "Cd", "Cd", "Cd", "Te", "Te", "Te", "Te", "Te", "Cd", "Cd", "Cd", "Cd", "Cd", "Te", "Te", "Te", "Te", "Te", "Cd", "Cd", "Cd", "Cd", "Cd", "Cd", "Te", "Te", "Te", "Te", "Te", "Rh", "Rh", "Rh", "Rh", "Rh", "Rh", "Rh", "Rh", "Rh", "Rh", "Nb", "Rh", "Rh", "Rh", "Rh", "Nb", "Rh", "Nb", "Nb", "Nb", "Rh", "Rh", "Rh", "Rh", "Rh", "Rh", "Rh", "Rh", "Rh", "Rh", "Nb", "Nb", "Nb", "Nb", "Nb", "Rh", "Rh", "Rh", "Rh", "Rh", "Rh", "Rh", "Rh", "Rh", "Rh", "Rh", "Rh", "Rh", "Rh", "Rh", "Nb", "Nb", "Nb", "Nb", "Nb", "Rh", "Rh", "Rh", "Rh", "Rh", "Rh", "Rh", "Rh", "Rh", "Rh", "Rh", "Rh", "Rh", "Rh", "Rh", "Nb", "Nb", "Nb", "Nb", "Nb", "Rh", "Rh", "Rh", "Rh", "Rh"], "cartesian_positions_angstrom": [[1.168, 4.706, -15.746], [-5.749, 9.38, -15.754], [-9.462, 10.296, -15.732], [-9.029, 13.069, -15.73], [-2.058, 8.43, -15.752], [0.702, 1.933, -15.725], [-2.535, 5.659, -15.747], [-9.915, 7.512, -15.731], [-3.012, 2.868, -15.729], [-6.21, 6.581, -15.728], [-1.423, 1.031, -14.433], [-7.797, 8.427, -14.424], [-4.618, 4.731, -14.4], [-0.914, 3.799, -14.388], [-8.307, 5.654, -14.399], [-7.352, 11.249, -14.382], [2.781, 2.837, -14.375], [-0.447, 6.581, -14.346], [-4.152, 7.517, -14.336], [-11.556, 9.362, -14.29], [-2.064, 8.409, -13.061], [-9.061, 13.042, -13.046], [-2.537, 5.691, -13.053], [-9.4, 10.303, -13.035], [1.162, 4.777, -13.026], [-5.734, 9.326, -13.024], [0.638, 1.967, -12.997], [-3.009, 2.898, -13.005], [-9.854, 7.471, -12.995], [-6.254, 6.581, -12.98], [3.292, 5.371, -11.56], [-7.843, 8.657, -11.55], [-11.267, 10.832, -11.384], [-0.424, 6.653, -11.33], [-11.846, 7.935, -11.363], [-4.186, 7.428, -11.308], [-2.622, 4.371, -10.845], [-6.709, 5.073, -10.851], [0.215, 3.613, -10.765], [-4.951, 10.449, -10.638], [-9.246, 13.899, -8.778], [-4.678, 4.714, -8.784], [-0.047, 6.658, -8.258], [-4.627, 7.39, -8.241], [0.116, 2.596, -8.065], [-9.219, 11.281, -8.244], [-9.355, 7.253, -8.239], [-6.917, 11.562, -6.572], [-2.352, 6.97, -6.553], [-7.086, 6.974, -6.625], [2.541, 2.306, -6.491], [-2.362, 2.321, -6.56], [-11.598, 9.278, -4.92], [-2.32, 9.278, -4.92], [-6.959, 9.278, -4.92], [2.32, 4.639, -4.92], [-2.32, 4.639, -4.92], [-4.639, 9.278, -3.28], [0.0, 4.639, -3.28], [-4.639, 4.639, -3.28], [-9.278, 9.278, -3.28], [0.0, 0.0, -3.28], [-9.278, 6.959, -1.64], [0.0, 6.959, -1.64], [-4.639, 6.959, -1.64], [-9.278, 11.598, -1.64], [0.0, 2.32, -1.64], [-2.32, 6.959, 0.0], [2.32, 2.32, 0.0], [-2.32, 2.32, 0.0], [-6.959, 6.959, 0.0], [-6.959, 11.598, 0.0], [-2.32, 9.278, 1.64], [2.32, 4.639, 1.64], [-2.32, 4.639, 1.64], [-6.959, 9.278, 1.64], [-11.598, 9.278, 1.64], [0.0, 4.639, 3.28], [-9.278, 9.278, 3.28], [0.0, 0.0, 3.28], [-4.639, 4.639, 3.28], [-4.639, 9.278, 3.28], [0.0, 6.959, 4.92], [-9.278, 11.598, 4.92], [0.0, 2.32, 4.92], [-4.639, 6.959, 4.92], [-9.278, 6.959, 4.92], [2.324, 2.308, 6.532], [-6.978, 6.883, 6.567], [-6.949, 11.712, 6.616], [-2.296, 2.262, 6.548], [-2.326, 6.936, 6.525], [-2.089, 4.594, 8.145], [-2.667, 9.204, 8.205], [-7.004, 9.289, 8.164], [2.381, 4.562, 8.222], [-11.6, 9.425, 8.285], [-4.684, 4.331, 8.97], [-9.167, 9.594, 10.008], [0.246, 4.481, 10.126], [-5.247, 9.024, 10.35], [3.049, 3.816, 10.928], [-11.716, 10.37, 11.094], [-0.537, 7.067, 11.176], [-4.52, 6.234, 11.237], [-7.336, 11.871, 11.224], [-8.281, 6.882, 11.238], [-1.3, 2.236, 11.291], [-9.461, 11.322, 12.628], [-9.948, 8.555, 12.632], [0.84, 2.995, 12.65], [1.205, 5.814, 12.681], [-5.678, 10.407, 12.704], [-2.934, 3.946, 12.706], [-6.62, 4.951, 12.722], [-6.206, 7.697, 12.714], [0.175, 0.258, 12.717], [-2.53, 6.804, 12.778], [-0.865, 4.856, 13.961], [-7.835, 9.496, 14.02], [-11.548, 10.38, 14.049], [-0.405, 7.692, 14.069], [-4.101, 8.607, 14.07], [2.849, 3.886, 14.04], [-1.338, 2.103, 14.072], [-7.407, 12.293, 14.072], [-4.598, 5.819, 14.124], [-8.279, 6.717, 14.113], [-9.466, 11.342, 15.396], [1.227, 5.79, 15.406], [-9.928, 8.573, 15.396], [0.747, 3.009, 15.411], [-2.944, 3.943, 15.42], [-5.756, 10.436, 15.42], [-2.471, 6.725, 15.444], [-6.203, 7.677, 15.433], [-13.65, 9.512, 15.428], [-6.663, 4.86, 15.442], [-7.843, 9.508, 16.724], [-4.111, 8.581, 16.749], [-11.557, 10.433, 16.739], [-1.344, 2.092, 16.772], [-0.384, 7.649, 16.758], [-7.376, 12.285, 16.772], [-8.297, 6.726, 16.79], [2.832, 3.935, 16.779], [-0.862, 4.87, 16.765], [-4.575, 5.804, 16.805], [-5.748, 10.434, 18.139], [-6.667, 4.865, 18.153], [-9.459, 11.36, 18.131], [0.747, 3.016, 18.147], [-2.95, 3.945, 18.154], [-6.209, 7.655, 18.148], [-2.483, 6.72, 18.164], [-9.926, 8.58, 18.131], [-13.633, 9.507, 18.146], [1.216, 5.793, 18.151], [-8.298, 6.723, 19.515], [-4.584, 5.803, 19.519], [-7.371, 12.293, 19.508], [2.839, 3.943, 19.507], [-0.87, 4.874, 19.52], [-7.836, 9.506, 19.497], [-4.12, 8.575, 19.514], [-11.542, 10.439, 19.502], [-1.336, 2.086, 19.52], [-0.4, 7.655, 19.524], [-6.213, 7.655, 20.873], [-2.493, 6.722, 20.887], [-9.919, 8.579, 20.855], [-13.62, 9.51, 20.866], [1.213, 5.798, 20.884], [-6.678, 4.869, 20.875], [-2.95, 3.945, 20.888], [-5.751, 10.438, 20.861], [-9.453, 11.363, 20.867], [0.754, 3.019, 20.88], [-4.143, 8.58, 22.289], [-0.413, 7.653, 22.296], [-7.836, 9.514, 22.275], [-11.522, 10.446, 22.279], [-1.327, 2.095, 22.291], [-8.304, 6.722, 22.232], [-4.594, 5.792, 22.235], [-7.363, 12.296, 22.228], [2.853, 3.95, 22.225], [-0.868, 4.872, 22.29]]}, "structure_relaxed_in_r2scan": {"lattice_angstrom": [[4.639, 4.639, 0.0], [-13.917, 9.278, 0.0], [-3.228, 4.788, 39.361]], "species": ["Rh", "Rh", "Rh", "Rh", "Rh", "Rh", "Rh", "Rh", "Rh", "Rh", "Nb", "Nb", "Rh", "Rh", "Rh", "Rh", "Rh", "Nb", "Nb", "Nb", "Rh", "Rh", "Rh", "Rh", "Rh", "Rh", "Rh", "Rh", "Rh", "Rh", "Te", "Te", "Te", "Cd", "Te", "Cd", "Te", "Te", "Cd", "Cd", "Cd", "Cd", "Te", "Te", "Te", "Te", "Te", "Cd", "Cd", "Cd", "Cd", "Cd", "Te", "Te", "Te", "Te", "Te", "Cd", "Cd", "Cd", "Cd", "Cd", "Te", "Te", "Te", "Te", "Te", "Cd", "Cd", "Cd", "Cd", "Cd", "Te", "Te", "Te", "Te", "Te", "Cd", "Cd", "Cd", "Cd", "Cd", "Te", "Te", "Te", "Te", "Te", "Cd", "Cd", "Cd", "Cd", "Cd", "Te", "Te", "Te", "Te", "Te", "Cd", "Cd", "Cd", "Cd", "Cd", "Cd", "Te", "Te", "Te", "Te", "Te", "Rh", "Rh", "Rh", "Rh", "Rh", "Rh", "Rh", "Rh", "Rh", "Rh", "Nb", "Rh", "Rh", "Rh", "Rh", "Nb", "Rh", "Nb", "Nb", "Nb", "Rh", "Rh", "Rh", "Rh", "Rh", "Rh", "Rh", "Rh", "Rh", "Rh", "Nb", "Nb", "Nb", "Nb", "Nb", "Rh", "Rh", "Rh", "Rh", "Rh", "Rh", "Rh", "Rh", "Rh", "Rh", "Rh", "Rh", "Rh", "Rh", "Rh", "Nb", "Nb", "Nb", "Nb", "Nb", "Rh", "Rh", "Rh", "Rh", "Rh", "Rh", "Rh", "Rh", "Rh", "Rh", "Rh", "Rh", "Rh", "Rh", "Rh", "Nb", "Nb", "Nb", "Nb", "Nb", "Rh", "Rh", "Rh", "Rh", "Rh"], "cartesian_positions_angstrom": [[1.168, 4.708, -15.767], [-5.739, 9.368, -15.775], [-9.454, 10.277, -15.756], [-9.029, 13.083, -15.754], [-2.047, 8.412, -15.754], [0.714, 1.923, -15.73], [-2.529, 5.667, -15.749], [-9.918, 7.516, -15.74], [-2.996, 2.851, -15.747], [-6.21, 6.581, -15.749], [-1.423, 1.028, -14.461], [-7.784, 8.413, -14.454], [-4.608, 4.718, -14.418], [-0.907, 3.789, -14.412], [-8.304, 5.654, -14.427], [-7.361, 11.248, -14.402], [2.794, 2.834, -14.391], [-0.427, 6.573, -14.358], [-4.152, 7.51, -14.353], [-11.554, 9.356, -14.334], [-2.079, 8.424, -13.06], [-9.035, 13.032, -13.067], [-2.511, 5.663, -13.053], [-9.419, 10.298, -13.064], [1.164, 4.746, -13.049], [-5.728, 9.35, -13.052], [0.661, 1.955, -13.011], [-2.982, 2.887, -12.988], [-9.868, 7.464, -13.011], [-6.259, 6.58, -12.979], [3.294, 5.399, -11.599], [-7.833, 8.612, -11.603], [-11.275, 10.797, -11.374], [-0.428, 6.673, -11.348], [-11.824, 7.96, -11.35], [-4.166, 7.402, -11.331], [-2.667, 4.372, -10.823], [-6.66, 5.075, -10.841], [0.159, 3.583, -10.801], [-4.892, 10.476, -10.656], [-9.26, 13.902, -8.817], [-4.685, 4.718, -8.697], [-0.053, 6.648, -8.25], [-4.624, 7.414, -8.239], [0.109, 2.597, -8.068], [-9.236, 11.282, -8.238], [-9.361, 7.256, -8.225], [-6.94, 11.566, -6.578], [-2.36, 6.969, -6.562], [-7.088, 6.971, -6.629], [2.526, 2.305, -6.492], [-2.356, 2.32, -6.569], [-11.598, 9.278, -4.92], [-2.32, 9.278, -4.92], [-6.959, 9.278, -4.92], [2.32, 4.639, -4.92], [-2.32, 4.639, -4.92], [-4.639, 9.278, -3.28], [0.0, 4.639, -3.28], [-4.639, 4.639, -3.28], [-9.278, 9.278, -3.28], [0.0, 0.0, -3.28], [-9.278, 6.959, -1.64], [0.0, 6.959, -1.64], [-4.639, 6.959, -1.64], [-9.278, 11.598, -1.64], [0.0, 2.32, -1.64], [-2.32, 6.959, 0.0], [2.32, 2.32, 0.0], [-2.32, 2.32, 0.0], [-6.959, 6.959, 0.0], [-6.959, 11.598, 0.0], [-2.32, 9.278, 1.64], [2.32, 4.639, 1.64], [-2.32, 4.639, 1.64], [-6.959, 9.278, 1.64], [-11.598, 9.278, 1.64], [0.0, 4.639, 3.28], [-9.278, 9.278, 3.28], [0.0, 0.0, 3.28], [-4.639, 4.639, 3.28], [-4.639, 9.278, 3.28], [0.0, 6.959, 4.92], [-9.278, 11.598, 4.92], [0.0, 2.32, 4.92], [-4.639, 6.959, 4.92], [-9.278, 6.959, 4.92], [2.323, 2.322, 6.555], [-6.977, 6.881, 6.559], [-6.951, 11.716, 6.59], [-2.292, 2.286, 6.551], [-2.324, 6.962, 6.527], [-2.032, 4.622, 8.151], [-2.652, 9.217, 8.192], [-7.012, 9.286, 8.131], [2.399, 4.6, 8.23], [-11.578, 9.394, 8.249], [-4.655, 4.365, 8.9], [-9.16, 9.517, 10.02], [0.278, 4.556, 10.187], [-5.381, 9.014, 10.394], [3.087, 3.848, 10.943], [-11.681, 10.35, 11.074], [-0.508, 7.223, 11.244], [-4.525, 6.176, 11.292], [-7.364, 11.889, 11.257], [-8.279, 6.824, 11.282], [-1.319, 2.366, 11.435], [-9.478, 11.315, 12.653], [-9.956, 8.552, 12.638], [0.946, 2.943, 12.619], [1.146, 5.762, 12.67], [-5.695, 10.412, 12.722], [-3.08, 3.995, 12.662], [-6.595, 4.933, 12.721], [-6.21, 7.696, 12.722], [0.219, 0.23, 12.715], [-2.537, 6.795, 12.8], [-0.91, 4.882, 13.977], [-7.842, 9.492, 14.027], [-11.539, 10.368, 14.063], [-0.429, 7.668, 14.125], [-4.112, 8.628, 14.087], [2.891, 3.872, 14.077], [-1.332, 2.087, 14.047], [-7.388, 12.282, 14.107], [-4.626, 5.859, 14.174], [-8.277, 6.719, 14.141], [-9.48, 11.345, 15.419], [1.243, 5.784, 15.402], [-9.924, 8.57, 15.423], [0.731, 3.024, 15.394], [-2.939, 3.935, 15.406], [-5.774, 10.446, 15.445], [-2.469, 6.691, 15.465], [-6.194, 7.673, 15.457], [-13.651, 9.526, 15.449], [-6.669, 4.846, 15.476], [-7.845, 9.51, 16.743], [-4.115, 8.581, 16.765], [-11.555, 10.428, 16.749], [-1.346, 2.104, 16.809], [-0.382, 7.641, 16.786], [-7.383, 12.292, 16.78], [-8.296, 6.723, 16.794], [2.823, 3.947, 16.778], [-0.854, 4.863, 16.754], [-4.58, 5.801, 16.821], [-5.744, 10.434, 18.149], [-6.664, 4.852, 18.165], [-9.458, 11.358, 18.143], [0.752, 3.012, 18.144], [-2.944, 3.944, 18.154], [-6.219, 7.664, 18.161], [-2.488, 6.723, 18.171], [-9.934, 8.588, 18.142], [-13.641, 9.514, 18.153], [1.21, 5.794, 18.15], [-8.298, 6.721, 19.526], [-4.588, 5.808, 19.532], [-7.373, 12.29, 19.52], [2.842, 3.931, 19.52], [-0.871, 4.874, 19.521], [-7.836, 9.504, 19.506], [-4.126, 8.58, 19.523], [-11.544, 10.437, 19.508], [-1.339, 2.09, 19.519], [-0.402, 7.652, 19.535], [-6.221, 7.652, 20.88], [-2.493, 6.723, 20.904], [-9.921, 8.572, 20.865], [-13.627, 9.512, 20.878], [1.21, 5.792, 20.893], [-6.678, 4.866, 20.886], [-2.946, 3.95, 20.894], [-5.748, 10.437, 20.871], [-9.446, 11.361, 20.871], [0.75, 3.018, 20.888], [-4.144, 8.585, 22.285], [-0.409, 7.648, 22.292], [-7.835, 9.51, 22.281], [-11.522, 10.432, 22.272], [-1.333, 2.09, 22.291], [-8.31, 6.727, 22.256], [-4.596, 5.795, 22.248], [-7.358, 12.285, 22.253], [2.851, 3.942, 22.234], [-0.87, 4.87, 22.3]]}}], "notes_on_the_results": {"notes": ["the search could add or remove atoms at the chemical potentials given, as if from a reservoir, and the interface energy includes what that gained; had the two crystals been their only source, with pure elements left over, the same cells would give 1.57 J/m², or less if those elements reacted in turn", "the calculated gap is 0.2 to 0.4 eV narrower than the measured one"]}, "run_times": ["structure search with the learned potential PET-MAD, 2 runs (182 to 188 atoms): 1,268 to 1,337 s each on 16 vCPUs (AMD EPYC).", "r²SCAN relaxation in our DFT code (188 atoms): 432 s on 60 vCPUs (AMD EPYC).", "r²SCAN single point in our DFT code (188 atoms): 707 s on 60 vCPUs (AMD EPYC)."]}